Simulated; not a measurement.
{"formula": "BaNpTcO6", "space_group": "P312", "property": "band gap", "method": {"name": "HSE06, without phonons or spin–orbit coupling", "program": "dft", "known_error": "We have no test on such magnets, and in our tests on four magnetic dioxides of actinides HSE06 missed the measured gap by 0.3 eV on average."}, "notes": ["Whether the gap is direct is judged in the zone of the magnetic cell, which is twice as large as the crystal's primitive cell and folds its bands.", "Spin–orbit coupling, which is left out, splits a partly filled f shell, and may change this gap markedly.", "The remaining notes are on the crystal's structure and ground state.", "A partly filled 5f shell has several states in r²SCAN, and a calculation can end in one that is up to 0.1 eV per atom above the lowest, with another gap and another ranking of the magnetic orders.", "The ground state's moments on neptunium are the spins alone, without the orbital moments that spin–orbit coupling brings. The real moments on neptunium, and their order, may be quite different, or they may vanish.", "r²SCAN puts the filled 5f levels of neptunium too high and the empty ones too low, so the real gap may be much wider than r²SCAN's, as it was by 1.5 to 2 eV in our tests of three dioxides.", "r²SCAN can choose the wrong magnetic order, or give one to a crystal that really has none."], "values": {"band_gap_eV": 2.39, "gap_type": "indirect", "least_direct_gap_eV": 2.42, "band_gap_with_spin_orbit_eV": null}, "structure": {"cell": {"a": 5.443, "c": 5.77}, "sites": [["Ba", "1a", 0, 0, 0], ["Np", "1d", "1/3", "2/3", 0.5], ["Tc", "1f", "2/3", "1/3", 0.5], ["O", "6l", 0.3761, 0.0095, 0.3086]], "relaxed_in": "r²SCAN", "starting_structure": "a calculated one from the Alexandria database"}, "ground_state": {"method": "r²SCAN", "program": "dft", "energy_above_hull_meV_per_atom": 53, "band_gap_eV": 1.17, "band_gap_with_spin_orbit_eV": 0.99, "magnetic_order": "antiferromagnetic"}, "notes_on_the_results": {"notes": ["HSE06 with spin–orbit coupling isn't set up here for magnets. The change that the coupling makes in r²SCAN would leave a gap of 2.20 eV, but what it does to this partly filled shell there needn't hold in HSE06."]}, "run_times": {"this_property": ["HSE06 single point, 2 runs (18 atoms, 32 k-points, spin-polarised): 1.9 to 3.9 min each on 16 vCPUs (Intel Xeon).", "PBEsol+U single point, 2 runs (18 atoms, 12 k-points, spin-polarised): 13 to 16 s each on 4 vCPUs (Intel Xeon).", "PBEsol+U search for the lowest filling of the orbitals (18 atoms, 12 k-points, spin-polarised, light settings): 16 s on 4 vCPUs (AMD EPYC).", "Together these used 96 vCPU-minutes."]}}